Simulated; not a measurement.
{"formula": "Sb2Te3", "space_group": "R-3m", "property": "the elastic constants, and the bulk, shear and Young's moduli", "method": {"name": "small strains, starting from the crystal as relaxed in LAK", "program": "VASP 6.6.1", "run_in": "LAK", "as_run": ["VASP strained the relaxed crystal, in LAK."], "in_general": "The cell is strained slightly along each independent direction, its atoms are relaxed, and the elastic constants are read from the stresses, in the ground state's own method and magnetic order. The moduli are Hill's means for a dense polycrystal at 0 K. They say how a perfect crystal gives at first, and nothing of when it yields or breaks. Our DFT code, VASP or ABINIT gives the forces and stresses, and our own scripts fit the constants to them. Outside our DFT code they also relax the atoms, and they correct VASP's stress for its cutoff."}, "notes": ["VASP strained the relaxed crystal, in LAK."], "caution": "Some of these results are doubtful; see the notes after them.", "structure": {"cell": {"a": 4.406, "c": 32.694}, "sites": [["Sb", "6c", 0, 0, 0.3954], ["Te", "3a", 0, 0, 0], ["Te", "6c", 0, 0, 0.2195]], "relaxed_in": "LAK", "starting_structure": "a measured one from the Crystallography Open Database"}, "values": {"bulk_modulus_in_GPa": null, "shear_modulus_in_GPa": null, "Young's_modulus_in_GPa": null}, "notes_on_the_results": {"notes": ["Stiffness: no reliable result. Two cells with opposite strains lie on average 0.14 meV per atom lower than they would if their stress were linear in the strain, so the stresses give no reliable elastic constants. That happens where the atoms are about to shift off their places, and any strain of that kind tips them.", "A linear fit to the stresses all the same gives, in GPa, C₁₁ = 64.0, C₁₂ = 13.8, C₁₃ = 13.4, C₃₃ = 23.6, C₄₄ = 8.3, C₁₄ = −5.0 (atoms relaxed under strains of about 1%, x along a and y in the plane of a and b). Hill's mean of those gives a bulk modulus of 23.3 GPa and a shear modulus of 13.2 GPa. These numbers may be far off, and don't count as results."]}, "run_times": {"this_calculation": ["The learned potential PET-OMat, finite-difference Hessian to precondition DFT's relaxation, 5 runs (5 atoms): 7 to 9 s each on 4 vCPUs (AMD EPYC), summing to 40 s.", "VASP, LAK relaxation in a fixed cell for the elastic constants, 5 runs (5 atoms, 392 k-points): from 4.0 min (5 steps) to 21 min (8 steps) on 16 vCPUs (AMD EPYC), summing to 50 min.", "VASP, LAK single point for the elastic constants (5 atoms, 392 k-points): 4.5 min on 4 vCPUs (AMD EPYC).", "Together these used 14 vCPU-hours."]}}